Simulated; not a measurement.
{"formula": "RbBBr4", "space_group": "Cmcm", "property": "orbital make-up of the electronic states", "method": {"name": "r²SCAN+rVV10, with Löwdin's projections of the states", "program": "our DFT code", "known_error": "In our tests on 61 crystals, our DFT code and VASP agreed within 0.05 eV on a centre and 1 point on a share nine times in ten, but another choice of orbitals often changes a share by 10 to 60% of itself, and typically moves a centre by 0.1 eV, or by 0.3 for an early metal's d and 0.7 for a metal's p."}, "notes": ["Our DFT code projects the states on free atoms' orbitals, made orthogonal by Löwdin's method, and our own script averages over energy, so counts and shares are approximate.", "A shell's centre is the mean energy of the middle 80% of its filled states, over all its element's atoms, and its marks are the means around their 10% and 90% points. Its count includes its share of the bonds, so a formally empty shell has one too.", "Energies are from the valence-band top, and states are counted down to −17 eV. A shell may have gaps between its marks, so its centre is a mean and needn't be a level. Weight in a distant band can pull a mark far out, and the centre too.", "The shares of the highest filled and the lowest empty state are means over any states that are degenerate with them. Those within 0.3 eV can differ, since a flatter band nearby can outweigh that state.", "These states are calculated without spin–orbit coupling, which would split Br 4p and Rb 4p.", "The remaining notes are on the crystal's structure and ground state.", "The gap of a halide in r²SCAN+rVV10 is typically 25 to 35% too narrow, by our tests."], "caution": "Some of these results are doubtful; see the notes after them.", "values": {"filled_shells": {"Rb 4p": {"electrons_per_atom": 6.0, "centre_eV": -9.14, "lower_mark_eV": -9.2, "upper_mark_eV": -9.1}, "B 2p": {"electrons_per_atom": 2.2, "centre_eV": null, "lower_mark_eV": null, "upper_mark_eV": -3.2}, "Br 4p": {"electrons_per_atom": 5.3, "centre_eV": -1.38, "lower_mark_eV": -4.2, "upper_mark_eV": -0.2}}, "shares_within_0.3_eV_of_the_valence_band_top_percent": {"Br 4p": 99, "the rest": 1}, "shares_within_0.3_eV_of_the_conduction_band_bottom_percent": {"Br 4p": 33, "B 2p": 5, "the rest": 62}, "shares_of_the_highest_filled_state_percent": {"Br 4p": 100}, "shares_of_the_lowest_empty_state_percent": {"Br 4p": 29, "B 2p": 5, "the rest": 67}}, "structure": {"cell": {"a": 7.003, "b": 11.83, "c": 9.542}, "sites": [["Rb", "4c", 0, 0.1609, 0.25], ["B", "4c", 0, 0.8061, 0.25], ["Br", "8f", 0, 0.2961, 0.5801], ["Br", "8g", 0.2348, 0.9069, 0.25]], "relaxed_in": "r²SCAN+rVV10", "starting_structure": "a calculated one from the Alexandria database"}, "ground_state": {"method": "r²SCAN+rVV10", "program": "our DFT code", "energy_above_hull_meV_per_atom": 14, "magnetic_order": "none"}, "notes_on_the_results": {"notes": ["Part of B 2p lies far down, among the s bands, which pull its lower mark down to −13.8 eV, and can pull its centre too, which comes out at −6.09 eV, so neither is given as a value.", "The highest energy at which Rb 4p holds most of the states is −9.07 eV, and the next band begins 2.60 eV above that.", "The rest of the states lies in shells that aren't named, such as most elements' outer s, or in no orbital, as between the atoms. At the conduction-band bottom it is so large that the named shells are a poor description. Most metals' empty p shells aren't projected on, so their neighbours' counts and shares take in part of that weight.", "The remaining notes are on the crystal's structure and ground state.", "The crystal's relaxation began in space group P2_1/m with 12 atoms in the primitive cell, and ended within 0.03 Å of the higher symmetry of space group Cmcm.", "The crystal lies 14 meV per atom above another structure of this formula, one built by analogy with a form of RbBCl₄, in space group Pnma."]}, "run_times": {"this_property": ["Our DFT code, r²SCAN+rVV10 single point with density of states (12 atoms, 48 k-points, 486-point k-mesh for the density of states): 24 s on 16 vCPUs (AMD EPYC)."]}}